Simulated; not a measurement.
{"formula": "CuAu14Sb", "space_group": "Amm2", "property": "orbital make-up of the electronic states", "method": {"name": "r²SCAN, with Löwdin's projections of the states", "program": "our DFT code", "known_error": "In our tests on 61 crystals, our DFT code and VASP agreed within 0.05 eV on a centre and 1 point on a share nine times in ten, but another choice of orbitals often changes a share by 10 to 60% of itself, and typically moves a centre by 0.1 eV, or by 0.3 for an early metal's d and 0.7 for a metal's p."}, "notes": ["Our DFT code projects the states on free atoms' orbitals, made orthogonal by Löwdin's method, and our own script averages over energy, so counts and shares are approximate.", "A shell's centre is the mean energy of the middle 80% of its filled states, over all its element's atoms, and its marks are the means around their 10% and 90% points. Its count includes its share of the bonds, so a formally empty shell has one too.", "Energies are from the Fermi level, and states are counted down to −12 eV, or −17 for Sb 5s and Sb 5p. A shell may have gaps between its marks, so its centre is a mean and needn't be a level. Weight in a distant band can pull a mark far out, and the centre too.", "Densities of states are of both spins, and are converged to about 5%, except beside narrow peaks and in dips. Those at the Fermi level are averaged over about 0.1 eV, so beside a steep edge they take in its tail.", "These states are calculated without spin–orbit coupling, which would split Au 5d and Sb 5p."], "caution": "Some of these results are doubtful; see the notes after them.", "values": {"filled_shells": {"Cu 3d": {"electrons_per_atom": 9.8, "centre_eV": -2.44, "lower_mark_eV": -3.9, "upper_mark_eV": -1.9}, "Au 5d": {"electrons_per_atom": 9.8, "centre_eV": -4.33, "lower_mark_eV": -6.3, "upper_mark_eV": -2.3}, "Sb 5s": {"electrons_per_atom": 1.8, "centre_eV": -9.56, "lower_mark_eV": -11.6, "upper_mark_eV": -1.9}, "Sb 5p": {"electrons_per_atom": 3.5, "centre_eV": -4.54, "lower_mark_eV": -7.6, "upper_mark_eV": -0.6}}, "states_at_the_fermi_level_per_eV_per_atom": 0.33, "mean_states_per_eV_per_atom_in_ranges_from_the_fermi_level": {"−1.5 to 0 eV": 0.32, "−0.3 to 0 eV": 0.36, "0 to 0.3 eV": 0.26, "0 to 1.5 eV": 0.27}, "shares_at_the_fermi_level_percent": {"Au 5d": 28, "Sb 5p": 10, "Cu 3d": 2, "Sb 5s": 2, "the rest": 58}, "states_at_the_fermi_level_per_eV_per_atom_of_its_element": {"Cu 3d": 0.11, "Au 5d": 0.1, "Sb 5s": 0.092, "Sb 5p": 0.55}}, "structure": {"cell": {"a": 9.577, "b": 5.827, "c": 10.111}, "sites": [["Cu", "2a", 0, 0, 0], ["Au", "2b", 0.5, 0, 0.162], ["Au", "2b", 0.5, 0, 0.6644], ["Au", "4c", 0.2421, 0, 0.834], ["Au", "4c", 0.2571, 0, 0.3299], ["Au", "4d", 0, 0.2464, 0.2507], ["Au", "4e", 0.5, 0.2472, 0.914], ["Au", "8f", 0.2475, 0.2456, 0.0809], ["Sb", "2a", 0, 0, 0.5009]], "relaxed_in": "r²SCAN", "starting_structure": "a calculated one from the Alexandria database"}, "ground_state": {"method": "r²SCAN", "program": "our DFT code", "energy_above_hull_meV_per_atom": 51, "magnetic_order": "none"}, "notes_on_the_results": {"notes": ["Within 1.5 eV of the Fermi level the density of states, per eV and atom and averaged over about 0.1 eV, is highest (0.39) at the lower end of that range. Within 1.5 eV of the Fermi level it is lowest (0.24) at +0.90 eV.", "The rest of the states lies in shells that aren't named, such as most elements' outer s, or in no orbital, as between the atoms. At the Fermi level it is so large that the named shells are a poor description. Most metals' empty p shells aren't projected on, so their neighbours' counts and shares take in part of that weight."]}, "run_times": {"this_property": ["Our DFT code, r²SCAN single point with density of states (16 atoms, 196 k-points, 1,183-point k-mesh for the density of states): 3.7 min on 16 vCPUs (Intel Xeon)."]}}